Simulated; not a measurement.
{"formula": "SrHBr", "space_group": "P4/nmm", "property": "dielectric response", "method": {"name": "r²SCAN perturbation theory, at 0 K", "program": "dft", "known_error": "In our tests against measurements, in r²SCAN, electronic permittivities of main-group and closed-shell compounds were typically 4% too high (65 crystals), and static ones under 20 were 4% off (85, mostly measured at room temperature)."}, "notes": ["The indices and the reflectance, at normal incidence, hold well below the gap and above the vibrations, and the polarisability is by Clausius and Mossotti's relation. A single permittivity is a mean over directions, and the single index and the reflectance follow from the mean electronic permittivity. The principal indices are listed lowest first, and the birefringence is their spread.", "Tensors have x along a and y in the plane of a and b, and a Born tensor is that of the atom at its site's listed position, with a row for each direction of the field.", "The listed frequencies are harmonic, at Γ and transverse, with each degenerate set given once. Stability away from Γ wasn't calculated.", "The remaining notes are on the crystal's structure and ground state.", "The gap in r²SCAN is typically 20 to 30% too narrow, by our tests."], "values": {"static_permittivity": 9.16, "electronic_permittivity": 3.63, "ionic_permittivity": 5.53, "refractive_index": 1.91, "principal_refractive_indices": [1.905, 1.905, 1.908], "birefringence": 0.003, "reflectance_below_the_gap": 0.097, "electronic_polarisability_Å3_per_formula_unit": 7.3, "static_permittivity_tensor": [[8.36, 0, 0], [0, 8.36, 0], [0, 0, 10.8]], "electronic_permittivity_tensor": [[3.63, 0, 0], [0, 3.63, 0], [0, 0, 3.64]], "born_charges_e": [{"site": "Sr", "mean": 2.3, "tensor": [[2.32, 0, 0], [0, 2.32, 0], [0, 0, 2.26]]}, {"site": "H", "mean": -1.01, "tensor": [[-1.02, 0, 0], [0, -1.02, 0], [0, 0, -0.99]]}, {"site": "Br", "mean": -1.29, "tensor": [[-1.31, 0, 0], [0, -1.31, 0], [0, 0, -1.27]]}], "infrared_active_frequencies_cm-1": [89, 110, 747, 927], "permittivity_that_each_adds": [2.09, 2.21, 0.95, 0.29], "other_optical_frequencies_cm-1": [87, 96, 129, 144, 835, 872], "highest_polar_longitudinal_frequency_cm-1": 1032}, "structure": {"origin_choice": 2, "cell": {"a": 4.225, "c": 7.329}, "sites": [["Sr", "2c", 0.25, 0.25, 0.1866], ["H", "2a", 0.75, 0.25, 0], ["Br", "2c", 0.25, 0.25, 0.6531]], "relaxed_in": "r²SCAN", "starting_structure": "a calculated one from the Materials Project"}, "ground_state": {"method": "r²SCAN", "program": "dft", "energy_above_hull_meV_per_atom": 0, "magnetic_order": "none"}, "notes_on_the_results": {"notes": ["Of the 5.53 that the ions add to the mean permittivity, 2.21 comes from the vibration at 110 cm⁻¹ (kinetic energy 53% Br and 47% Sr), 2.09 from that at 89 cm⁻¹ (52% Br and 48% Sr) and 0.95 from that at 747 cm⁻¹ (99% H). The polar vibrations' mean frequency, weighted by what each adds and taken over inverse squares, is 111 cm⁻¹.", "The lowest optical vibration's kinetic energy is 56% Br and 44% Sr, and the highest one's 99% H.", "The structure's symmetry forbids piezoelectricity."]}, "run_times": {"this_property": ["r²SCAN DFPT Γ-point phonons, permittivity and Born charges with their ground state (6 atoms, 64 k-points, further k-points of its own for the field's response): 22 s on 4 vCPUs (AMD EPYC)."]}}